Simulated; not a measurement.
{"formula": "TiO", "space_group": "C2/m", "property": "relaxed structure and formation energy", "method": {"name": "r²SCAN", "program": "dft", "known_error": "On oxides and halides in our tests, it missed measured formation enthalpies by 0.07 eV per atom and volumes by 1% on average."}, "notes": ["The hull is built from a list of measured and predicted phases of these elements, in the same method. Most of those were relaxed by a learned potential and then loosely by DFT, which in a few left the potential's cell as it was.", "In our tests the cohesive energies of 22 transition metals missed by 0.4 eV per atom on average, and a compound carries its elements' errors in proportion.", "A label such as Ti1 counts that element's sites, in the structure's order.", "The formation energy is relative to ω-Ti (lower in r²SCAN than its usual form) and O₂ molecules.", "A real form can lie above another if it is made at high pressure or temperature. DFT can also misrank two forms, as r²SCAN puts rutile above anatase, and hcp Co above bcc.", "Without a U, r²SCAN can turn an insulating oxide or halide with moments into a metal.", "r²SCAN can give a metal moments that are too large, or that the real one lacks, and can choose the wrong order."], "caution": "Some of these results are doubtful; see the notes after them.", "values": {"formation_energy_eV_per_atom": -2.75, "energy_above_hull_meV_per_atom": 55, "cohesive_energy_eV_per_atom": 6.51, "band_gap_eV": 0.0, "states_at_fermi_level_per_eV_per_atom": 0.12, "unenhanced_sommerfeld_coefficient_mJ_per_K2_per_mol_of_atoms": 0.28, "density_g_per_cm3": 4.95, "volume_Å3_per_atom": 10.7, "magnetic_order": "antiferromagnetic", "kind_of_order_is_decided_in_this_method": false, "net_moment_μB_per_formula_unit": 0.0, "dimensions_of_bonding": 3, "is_polar": false, "nearest_neighbours_Å": {"Ti–O": 1.98}, "neighbours": {"Ti1": "4 O (2 at 2.07 and 2 at 2.13 Å) and 8 Ti (4 at 2.81 and 4 at 2.88 Å)", "Ti2": "5 O at 2.05 to 2.15 Å and 4 Ti (1 at 2.68, 1 at 2.85 and 2 at 2.88 Å) [TiO₅ square pyramid]", "Ti3": "5 O at 1.98 to 2.13 Å and 4 Ti (1 at 2.68, 2 at 2.81 and 1 at 2.85 Å) [TiO₅ square pyramid]", "O1": "4 Ti (2 at 1.98 and 2 at 2.05 Å)", "O2": "5 Ti (2 at 2.07, 2 at 2.13 and 1 at 2.15 Å)", "O3": "5 Ti (1 at 2.07, 3 at 2.08 and 1 at 2.12 Å)"}, "lowest_mixture_of_other_formulas": [{"formula": "Ti6O7", "space_group": "C2/m", "share_of_atoms": 0.812, "formation_energy_eV_per_atom": -2.907, "structure_is_from": "OQMD"}, {"formula": "Ti2O", "space_group": "Pnnm", "share_of_atoms": 0.188, "formation_energy_eV_per_atom": -1.986, "structure_is_by_analogy": true}], "energy_above_that_mixture_meV_per_atom": -16}, "measured": ["Measured at an unlisted temperature: a = 9.340 Å, b = 4.142 Å, c = 5.855 Å and β = 107.53° (Watanabé et al., Acta Crystallographica, 1967; COD 1100042). The relaxed volume is 0.9% smaller. In the measured cell, the relaxed fractional coordinates put every atom within 0.17 Å of its measured place.", "The measured enthalpy of formation is −2.812 eV per atom, at room temperature, taken here to be of the form with space group C2/m (quoted by Friedrich et al., arXiv:1811.08952, 2018).", "A measured enthalpy of formation is usually for about 298 K, and from the elements in their standard states. It includes zero-point motion and the heat that the compound and its elements take up from 0 K, which a calculated formation energy leaves out.", "Measured on TiO (cubic, Fm-3m): cohesive energy 6.42 eV per atom (atomization enthalpy at 298 K, thermochemical cycle).", "Measured on TiO (phase not stated): cohesive energy 6.44 eV per atom.", "Measured: density 4.93 g/cm³ (α, monoclinic, theoretical density).", "Measured: formation enthalpy -542.7 kJ/mol, or -2.812 eV/atom (monoclinic, 298 K).", "Measured: formation enthalpy -542.66 kJ/mol, or -2.8121 eV/atom (alpha).", "Measured: formation enthalpy -542.6 kJ/mol, or -2.812 eV/atom (298 K, Kubaschewski thermochemical tables).", "Measured: volume 10.80 Å³/atom (diffraction)."], "structure": {"cell": {"a": 9.301, "b": 4.128, "c": 5.849, "beta": 107.59}, "sites": [["Ti", "2a", 0, 0, 0], ["Ti", "4i", 0.3416, 0, 0.6789], ["Ti", "4i", 0.3557, 0, 0.1718], ["O", "2d", 0, 0.5, 0.5], ["O", "4i", 0.1772, 0, 0.3304], ["O", "4i", 0.1742, 0, 0.8476]], "relaxed_in": "r²SCAN", "before_relaxation": {"source": "a measured one from the Crystallography Open Database", "space_group": "C2/m", "cell": {"a": 9.34, "b": 4.142, "c": 5.855, "beta": 107.53}, "sites": [["Ti", "2a", 0, 0, 0], ["Ti", "4i", 0.336, 0, 0.664], ["Ti", "4i", 0.34, 0, 0.1666], ["O", "2d", 0, 0.5, 0.5], ["O", "4i", 0.165, 0, 0.319], ["O", "4i", 0.181, 0, 0.824]]}}, "notes_on_the_results": {"notes": ["DFT reaches this structure both by itself and after a learned potential has taken the relaxation's first steps. No distortion of lower symmetry was looked for, except any that an order of spins or orbitals brings, so the crystal may be unstable against one.", "The states at the Fermi level are averaged over about 0.1 eV. Its bands overlap so little that this average may be what gives it most of them, so they and the Sommerfeld coefficient are only rough.", "The crystal lies 55 meV per atom above another structure of this formula, one from the Materials Project in space group P-62m. That structure has a formation energy of −2.804 eV per atom and 10.3 Å³ per atom, and is listed with 6 atoms in its primitive cell. On its own mesh of k-points, that structure's gap is zero in r²SCAN. The Materials Project or the COD lists a sample in that space group.", "The relaxed crystal is itself among the listed phases, one from the Materials Project, and the Materials Project or the COD lists a sample in its space group.", "The magnetic order is undecided, since the lowest states are too close to rank with confidence.", "It has no gap, as the valence and conduction bands overlap, by at least 0.16 eV."]}, "run_times": {"relaxation_and_ground_state": ["r²SCAN single point, 11 runs (10 atoms): from 6 s (288 k-points, light settings) to 2.7 min (240 k-points, spin-polarised, light settings) on 4 vCPUs, summing to 8.4 min.", "r²SCAN single point, 7 runs: from 7 s (10 atoms, 972 k-points) to 77 s (20 atoms, 486 k-points, spin-polarised) on 16 vCPUs, summing to 3.5 min.", "r²SCAN relaxation, 4 runs: from 37 s (10 atoms, 162 k-points, spin-polarised, 7 steps) to 4.0 min (20 atoms, 192 k-points, spin-polarised, 6 steps) on 16 vCPUs, summing to 6.0 min.", "r²SCAN single point with band energies, 3 runs (20 atoms, 486 k-points, spin-polarised): from 61 s (bands at 52 k-points) to 2.4 min (bands at 533 k-points) on 16 vCPUs (AMD EPYC), summing to 4.7 min.", "Together these used 4.4 vCPU-hours."]}}